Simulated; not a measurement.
{"formula": "Ba2CoF6", "space_group": "P-1", "property": "magnetic ground state among collinear orders", "method": {"name": "r²SCAN+U (U = 2.3 eV on Co)", "program": "dft", "known_error": "On oxides and halides with a U in our tests, it told rightly whether a magnet has a net moment or is an antiferromagnet in 158 of 184, missed measured ordered moments by 0.3 μB on average, and gave an order to 10 of 11 that really have none. Its competing phases and elements may have used any of our builds. Put on one zero, their energies agreed within 0.13 meV per atom in nine of ten, but about one magnetic run in fifty ended in another state."}, "notes": ["The moments are spins alone, and a site's is that within a sphere whose radius is about 0.4 of its atom's shortest bond.", "A label such as Co1 counts that element's sites, in the structure's order.", "The crystal's structure is within 0.1 Å of space group Cmce.", "In our tests on five chlorides and bromides, the gap in r²SCAN with a U was up to 1.5 eV too narrow. We have tested no fluoride, whose gap may be several eV too narrow.", "With a U, an order of the d orbitals can distort a crystal far more than it really does."], "caution": "Some of these results are doubtful; see the notes after them.", "structure": {"cell": {"a": 5.771, "b": 5.772, "c": 8.658, "alpha": 109.36, "beta": 90.04, "gamma": 90.17}, "sites": [["Ba", "2i", 0.0014, 0.3468, 0.6961], ["Ba", "2i", 0.4995, 0.1516, 0.3018], ["Co", "1a", 0, 0, 0], ["Co", "1e", 0.5, 0.5, 0], ["F", "2i", 0.0017, 0.1195, 0.2403], ["F", "2i", 0.1982, 0.6982, 0], ["F", "2i", 0.2499, 0.5017, 0.4997], ["F", "2i", 0.2505, 0.0013, 0.5001], ["F", "2i", 0.3055, 0.1931, 0.9974], ["F", "2i", 0.4994, 0.3816, 0.7599]], "relaxed_in": "r²SCAN+U (U = 2.3 eV on Co)", "starting_structure": "a guess, made by putting other elements into another crystal's structure, and relaxing or resizing it with learned potentials"}, "values": {"magnetic_order": "ferrimagnetic", "kind_of_order_is_decided_in_this_method": true, "net_moment_μB_per_formula_unit": 0.0, "site_moments_μB": {"Co1": 2.59, "Co2": -2.59, "F1": 0.03, "F6": -0.03}, "list_of_orders": [{"order": "the ground state's order (spins opposed in all of the Co–Co pairs at 4.08 Å, none at 5.77 Å and none at 8.67 Å)", "energy_meV_per_magnetic_atom": -23}, {"order": "spins opposed in all of the Co–Co pairs at 4.08 Å, none at 5.77 Å and all at 8.67 Å", "energy_meV_per_magnetic_atom": -23}, {"order": "spins opposed in half of the Co–Co pairs at 4.08 Å, all at 5.77 Å and half at 8.67 Å", "energy_meV_per_magnetic_atom": -13.4}, {"order": "spins opposed in half of the Co–Co pairs at 4.08 Å, half at 5.77 Å and none at 8.67 Å", "energy_meV_per_magnetic_atom": -11.5}, {"order": "parallel spins", "energy_meV_per_magnetic_atom": 0}]}, "ground_state": {"method": "r²SCAN+U", "program": "dft", "energy_above_hull_meV_per_atom": 2}, "notes_on_the_results": {"notes": ["By their coarse meshes of k-points, the list's energies can be several meV off.", "The crystal's relaxation began in space group Cmce with 18 atoms in the primitive cell, and didn't keep that symmetry.", "Its opposed Co moments are equal, as in an antiferromagnet, and it counts as ferrimagnetic only because no symmetry relates their sites. Spins are opposed in all of the Co1–Co2 pairs at 4.08 Å and in none of the Co1–Co1 pairs at 5.77 Å. The pairs that F bridges at over 140° are Co–F–Co at 4.08 Å (155 to 157°), all opposed.", "This is the lowest state found from ten collinear starts. The list's distances and energies, per Co, are from rougher runs with fewer k-points, on the structure relaxed from parallel spins. With the two compared states relaxed and with the full k-points, this state lies 23 meV per Co below parallel spins. The list leaves out further states, from −11.5 up.", "The electrons with a U may settle in several states, and this is the lowest that a search found in this cell. The orbitals with a U have less symmetry than the starting structure, and the atoms were free to follow."]}}